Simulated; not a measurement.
{"material": "amorphous ZrO₂ on 4H-SiC", "family": "amorphous insulators on GaN and silicon carbide", "design": {"channel": "4H-SiC", "host": "Zr", "guest": null, "share": 0.1, "nitrogen": 0}, "what": "one periodic stack of amorphous ZrO₂ and 4H-SiC(0001), with two interfaces", "formula": "Zr31C120H24O74Si120", "method": "Quenched from the melt with the learned potential PET-MAD, and partly relaxed in r²SCAN with the channel's inner planes held. The barriers use this stack's line-up, HSE06 edges for the channel, and dielectric-dependent PBE0 edges for the vibrating glass. The channel is two mirrored halves, whose backs are capped with hydrogen and face each other across a gap.", "check_against_measurements": {"summary": "Barriers for holes were compared with 18 photoemission values from three groups, mostly of simple oxides on GaN. A change of insulator within one group's values was 0.63 eV off, against 1.03 eV for predicting no change, but among the metal oxides alone it was hardly better than predicting no change. Barriers for electrons failed the same check (1.6 eV off, no better than no change), and oxynitrides, the interface's own dipole and the other properties are unchecked.", "properties": {"barrier for holes": {"bar": "missed, with an error in a change of 0.63 eV, where 0.5 was allowed and predicting no change gives 1.03", "least_change_taken_as_resolved": "0.65 eV"}}, "failed": {"barrier for electrons": "an error in a change of 1.63 eV, against a bar of 0.50 and 1.60 for predicting no change"}}, "known_limit": "Against 12 measured cases on GaN and SiC, ten of this method's conduction edges were within about 0.8 eV, as often high as low. MgO's was about 3 eV too low, and that of an oxide of Al and Ti 1.5 eV too high. So a change in the barrier for electrons between insulators was no better than predicting none.", "caveats": ["By our own rule, a cell is partly crystallised if its cations' strongest Bragg peak is over half a perfect crystal's. Glassy ones have 0.15 to 0.4 of it, and some lie between.", "The hybrid's gaps of these glasses can miss those of real films by about 2 eV either way. Silica's is 9.9 eV against a measured 8.9 (Afanas'ev and Stesmans, 2000), and MgO's barriers on GaN are 2.3 eV for holes and 0.1 for electrons, against a measured 1.2 and 2.8 (Supardan and colleagues, 2019)."], "quench_ps": 13.8, "partly_crystallised": false, "strongest_bragg_peak_of_the_cations": 0.362, "barriers_ev": {"electrons": 0.264, "holes": 2.046}, "r2scan_gap_at_one_k_point_ev": 2.767, "largest_force_left_ev_angstrom": 0.092, "structure_from_learned_potential": {"lattice_angstrom": [[9.228, 5.328, 0.0], [-9.228, 5.328, 0.0], [0.0, 0.0, 44.38]], "sites_fractional": [["Si", 0.0046, 0.5046, 0.6172], ["Si", 0.1689, 0.8365, 0.6173], ["Si", 0.998, 0.9979, 0.6193], ["Si", 0.1655, 0.3331, 0.6183], ["Si", 0.3347, 0.6676, 0.6181], ["Si", 0.3346, 0.1695, 0.6189], ["Si", 0.4966, 0.4989, 0.6163], ["Si", 0.6651, 0.8319, 0.618], ["Si", 0.5017, 0.0018, 0.6175], ["Si", 0.6671, 0.3351, 0.6168], ["Si", 0.8355, 0.6651, 0.6162], ["Si", 0.8337, 0.1711, 0.6178], ["C", 0.17, 0.6702, 0.6032], ["C", 0.3351, 0.0036, 0.6039], ["C", 0.1652, 0.1653, 0.6049], ["C", 0.3307, 0.5, 0.6033], ["C", 0.5005, 0.8336, 0.6038], ["C", 0.4991, 0.3334, 0.603], ["C", 0.6667, 0.6662, 0.6033], ["C", 0.8329, 0.0007, 0.6048], ["C", 0.667, 0.168, 0.6032], ["C", 0.8359, 0.4999, 0.603], ["C", 0.001, 0.8351, 0.6034], ["C", 0.0017, 0.3359, 0.6033], ["Si", 0.1674, 0.6672, 0.5608], ["Si", 0.3337, 0.001, 0.5611], ["Si", 0.1662, 0.1661, 0.5615], ["Si", 0.3323, 0.4999, 0.5608], ["Si", 0.5, 0.8332, 0.561], ["Si", 0.4994, 0.3329, 0.5607], ["Si", 0.6666, 0.6666, 0.5607], ["Si", 0.8334, 0.0001, 0.5614], ["Si", 0.6667, 0.1668, 0.5608], ["Si", 0.8339, 0.4998, 0.5606], ["Si", 0.0003, 0.8341, 0.5609], ["Si", 0.0004, 0.3339, 0.5609], ["C", 0.1667, 0.5, 0.5467], ["C", 0.3333, 0.8333, 0.5467], ["C", 0.1667, 1.0, 0.5467], ["C", 0.3333, 0.3333, 0.5467], ["C", 0.5, 0.6667, 0.5467], ["C", 0.5, 0.1667, 0.5467], ["C", 0.6667, 0.5, 0.5467], ["C", 0.8333, 0.8333, 0.5467], ["C", 0.6667, 1.0, 0.5467], ["C", 0.8333, 0.3333, 0.5467], ["C", 0.0, 0.6667, 0.5467], ["C", 0.0, 0.1667, 0.5467], ["Si", 0.1667, 0.5, 0.504], ["Si", 0.3333, 0.8333, 0.504], ["Si", 0.1667, 1.0, 0.504], ["Si", 0.3333, 0.3333, 0.504], ["Si", 0.5, 0.6667, 0.504], ["Si", 0.5, 0.1667, 0.504], ["Si", 0.6667, 0.5, 0.504], ["Si", 0.8333, 0.8333, 0.504], ["Si", 0.6667, 1.0, 0.504], ["Si", 0.8333, 0.3333, 0.504], ["Si", 0.0, 0.6667, 0.504], ["Si", 0.0, 0.1667, 0.504], ["C", 0.1667, 0.6667, 0.4898], ["C", 0.3333, 0.0, 0.4898], ["C", 0.1667, 0.1667, 0.4898], ["C", 0.3333, 0.5, 0.4898], ["C", 0.5, 0.8333, 0.4898], ["C", 0.5, 0.3333, 0.4898], ["C", 0.6667, 0.6667, 0.4898], ["C", 0.8333, 0.0, 0.4898], ["C", 0.6667, 0.1667, 0.4898], ["C", 0.8333, 0.5, 0.4898], ["C", 0.0, 0.8333, 0.4898], ["C", 0.0, 0.3333, 0.4898], ["Si", 0.1667, 0.6667, 0.4473], ["Si", 0.3333, 0.0, 0.4473], ["Si", 0.1667, 0.1667, 0.4473], ["Si", 0.3333, 0.5, 0.4473], ["Si", 0.5, 0.8333, 0.4473], ["Si", 0.5, 0.3333, 0.4473], ["Si", 0.6667, 0.6667, 0.4473], ["Si", 0.8333, 0.0, 0.4473], ["Si", 0.6667, 0.1667, 0.4473], ["Si", 0.8333, 0.5, 0.4473], ["Si", 0.0, 0.8333, 0.4473], ["Si", 0.0, 0.3333, 0.4473], ["C", 1.0, 0.5, 0.4332], ["C", 0.1667, 0.8333, 0.4332], ["C", 0.0, 0.0, 0.4332], ["C", 0.1667, 0.3333, 0.4332], ["C", 0.3333, 0.6667, 0.4332], ["C", 0.3333, 0.1667, 0.4332], ["C", 0.5, 0.5, 0.4332], ["C", 0.6667, 0.8333, 0.4332], ["C", 0.5, 1.0, 0.4332], ["C", 0.6667, 0.3333, 0.4332], ["C", 0.8333, 0.6667, 0.4332], ["C", 0.8333, 0.1667, 0.4332], ["Si", 1.0, 0.5, 0.3906], ["Si", 0.1667, 0.8333, 0.3906], ["Si", 0.0, 0.0, 0.3906], ["Si", 0.1667, 0.3333, 0.3906], ["Si", 0.3333, 0.6667, 0.3906], ["Si", 0.3333, 0.1667, 0.3906], ["Si", 0.5, 0.5, 0.3906], ["Si", 0.6667, 0.8333, 0.3906], ["Si", 0.5, 1.0, 0.3906], ["Si", 0.6667, 0.3333, 0.3906], ["Si", 0.8333, 0.6667, 0.3906], ["Si", 0.8333, 0.1667, 0.3906], ["C", 0.1667, 0.6667, 0.3763], ["C", 0.3333, 0.0, 0.3763], ["C", 0.1667, 0.1667, 0.3763], ["C", 0.3333, 0.5, 0.3763], ["C", 0.5, 0.8333, 0.3763], ["C", 0.5, 0.3333, 0.3763], ["C", 0.6667, 0.6667, 0.3763], ["C", 0.8333, 0.0, 0.3763], ["C", 0.6667, 0.1667, 0.3763], ["C", 0.8333, 0.5, 0.3763], ["C", 0.0, 0.8333, 0.3763], ["C", 0.0, 0.3333, 0.3763], ["H", 0.1667, 0.6667, 0.3522], ["H", 0.3333, 0.0, 0.3522], ["H", 0.1667, 0.1667, 0.3522], ["H", 0.3333, 0.5, 0.3522], ["H", 0.5, 0.8333, 0.3522], ["H", 0.5, 0.3333, 0.3522], ["H", 0.6667, 0.6667, 0.3522], ["H", 0.8333, 0.0, 0.3522], ["H", 0.6667, 0.1667, 0.3522], ["H", 0.8333, 0.5, 0.3522], ["H", 0.0, 0.8333, 0.3522], ["H", 0.0, 0.3333, 0.3522], ["Si", 0.002, 0.505, 0.9998], ["Si", 0.1675, 0.8346, 0.0], ["Si", 0.0029, 0.0055, 0.9991], ["Si", 0.167, 0.3377, 0.0005], ["Si", 0.3357, 0.6684, 0.9991], ["Si", 0.3338, 0.1665, 0.0], ["Si", 0.4979, 0.4993, 0.0019], ["Si", 0.6696, 0.8377, 0.9999], ["Si", 0.4991, 0.002, 0.9997], ["Si", 0.668, 0.3391, 0.9992], ["Si", 0.8351, 0.67, 0.0003], ["Si", 0.8359, 0.1729, 0.999], ["C", 0.169, 0.6688, 0.0138], ["C", 0.3339, 0.0012, 0.0143], ["C", 0.1692, 0.1711, 0.0141], ["C", 0.3322, 0.5021, 0.0149], ["C", 0.5013, 0.8366, 0.0136], ["C", 0.5004, 0.3331, 0.0141], ["C", 0.6676, 0.6692, 0.0143], ["C", 0.8355, 0.0051, 0.0131], ["C", 0.667, 0.1698, 0.013], ["C", 0.8345, 0.5026, 0.014], ["C", 0.0014, 0.8373, 0.0136], ["C", 0.0005, 0.3371, 0.014], ["Si", 0.1672, 0.6669, 0.0565], ["Si", 0.3335, 0.0001, 0.0568], ["Si", 0.1672, 0.1675, 0.0566], ["Si", 0.3327, 0.5004, 0.057], ["Si", 0.5, 0.8339, 0.0564], ["Si", 0.5001, 0.3329, 0.0568], ["Si", 0.667, 0.6674, 0.0568], ["Si", 0.8337, 0.001, 0.0562], ["Si", 0.6667, 0.1672, 0.0562], ["Si", 0.8334, 0.5002, 0.0566], ["Si", 0.0002, 0.8342, 0.0564], ["Si", 1.0, 0.3339, 0.0566], ["C", 0.1667, 0.5, 0.0708], ["C", 0.3333, 0.8333, 0.0708], ["C", 0.1667, 1.0, 0.0708], ["C", 0.3333, 0.3333, 0.0708], ["C", 0.5, 0.6667, 0.0708], ["C", 0.5, 0.1667, 0.0708], ["C", 0.6667, 0.5, 0.0708], ["C", 0.8333, 0.8333, 0.0708], ["C", 0.6667, 1.0, 0.0708], ["C", 0.8333, 0.3333, 0.0708], ["C", 0.0, 0.6667, 0.0708], ["C", 0.0, 0.1667, 0.0708], ["Si", 0.1667, 0.5, 0.1135], ["Si", 0.3333, 0.8333, 0.1135], ["Si", 0.1667, 1.0, 0.1135], ["Si", 0.3333, 0.3333, 0.1135], ["Si", 0.5, 0.6667, 0.1135], ["Si", 0.5, 0.1667, 0.1135], ["Si", 0.6667, 0.5, 0.1135], ["Si", 0.8333, 0.8333, 0.1135], ["Si", 0.6667, 1.0, 0.1135], ["Si", 0.8333, 0.3333, 0.1135], ["Si", 0.0, 0.6667, 0.1135], ["Si", 0.0, 0.1667, 0.1135], ["C", 0.1667, 0.6667, 0.1277], ["C", 0.3333, 0.0, 0.1277], ["C", 0.1667, 0.1667, 0.1277], ["C", 0.3333, 0.5, 0.1277], ["C", 0.5, 0.8333, 0.1277], ["C", 0.5, 0.3333, 0.1277], ["C", 0.6667, 0.6667, 0.1277], ["C", 0.8333, 0.0, 0.1277], ["C", 0.6667, 0.1667, 0.1277], ["C", 0.8333, 0.5, 0.1277], ["C", 0.0, 0.8333, 0.1277], ["C", 0.0, 0.3333, 0.1277], ["Si", 0.1667, 0.6667, 0.1702], ["Si", 0.3333, 0.0, 0.1702], ["Si", 0.1667, 0.1667, 0.1702], ["Si", 0.3333, 0.5, 0.1702], ["Si", 0.5, 0.8333, 0.1702], ["Si", 0.5, 0.3333, 0.1702], ["Si", 0.6667, 0.6667, 0.1702], ["Si", 0.8333, 0.0, 0.1702], ["Si", 0.6667, 0.1667, 0.1702], ["Si", 0.8333, 0.5, 0.1702], ["Si", 0.0, 0.8333, 0.1702], ["Si", 0.0, 0.3333, 0.1702], ["C", 1.0, 0.5, 0.1843], ["C", 0.1667, 0.8333, 0.1843], ["C", 0.0, 0.0, 0.1843], ["C", 0.1667, 0.3333, 0.1843], ["C", 0.3333, 0.6667, 0.1843], ["C", 0.3333, 0.1667, 0.1843], ["C", 0.5, 0.5, 0.1843], ["C", 0.6667, 0.8333, 0.1843], ["C", 0.5, 1.0, 0.1843], ["C", 0.6667, 0.3333, 0.1843], ["C", 0.8333, 0.6667, 0.1843], ["C", 0.8333, 0.1667, 0.1843], ["Si", 1.0, 0.5, 0.2269], ["Si", 0.1667, 0.8333, 0.2269], ["Si", 0.0, 0.0, 0.2269], ["Si", 0.1667, 0.3333, 0.2269], ["Si", 0.3333, 0.6667, 0.2269], ["Si", 0.3333, 0.1667, 0.2269], ["Si", 0.5, 0.5, 0.2269], ["Si", 0.6667, 0.8333, 0.2269], ["Si", 0.5, 1.0, 0.2269], ["Si", 0.6667, 0.3333, 0.2269], ["Si", 0.8333, 0.6667, 0.2269], ["Si", 0.8333, 0.1667, 0.2269], ["C", 0.1667, 0.6667, 0.2411], ["C", 0.3333, 0.0, 0.2411], ["C", 0.1667, 0.1667, 0.2411], ["C", 0.3333, 0.5, 0.2411], ["C", 0.5, 0.8333, 0.2411], ["C", 0.5, 0.3333, 0.2411], ["C", 0.6667, 0.6667, 0.2411], ["C", 0.8333, 0.0, 0.2411], ["C", 0.6667, 0.1667, 0.2411], ["C", 0.8333, 0.5, 0.2411], ["C", 0.0, 0.8333, 0.2411], ["C", 0.0, 0.3333, 0.2411], ["H", 0.1667, 0.6667, 0.2653], ["H", 0.3333, 0.0, 0.2653], ["H", 0.1667, 0.1667, 0.2653], ["H", 0.3333, 0.5, 0.2653], ["H", 0.5, 0.8333, 0.2653], ["H", 0.5, 0.3333, 0.2653], ["H", 0.6667, 0.6667, 0.2653], ["H", 0.8333, 0.0, 0.2653], ["H", 0.6667, 0.1667, 0.2653], ["H", 0.8333, 0.5, 0.2653], ["H", 0.0, 0.8333, 0.2653], ["H", 0.0, 0.3333, 0.2653], ["O", 0.8138, 0.8986, 0.8833], ["Zr", 0.3648, 0.7446, 0.7554], ["Zr", 0.3078, 0.9479, 0.9302], ["O", 0.3287, 0.492, 0.8487], ["Zr", 0.9868, 0.3386, 0.6828], ["Zr", 0.1675, 0.8426, 0.8113], ["O", 0.0172, 0.0252, 0.9628], ["Zr", 0.6535, 0.6273, 0.7463], ["O", 0.1784, 0.8358, 0.9635], ["O", 0.1953, 0.3117, 0.7973], ["O", 0.1794, 0.5951, 0.7718], ["Zr", 0.5277, 0.3502, 0.6835], ["O", 0.6228, 0.124, 0.8404], ["O", 0.4585, 0.6457, 0.8973], ["O", 0.3982, 0.2963, 0.85], ["O", 0.1583, 0.3272, 0.6557], ["O", 0.1475, 0.4877, 0.893], ["O", 0.1995, 0.6745, 0.8324], ["O", 0.9413, 0.0703, 0.7667], ["O", 0.6605, 0.3425, 0.6533], ["Zr", 0.5132, 0.0803, 0.7973], ["O", 0.4871, 0.4944, 0.9656], ["O", 0.0251, 0.6622, 0.7141], ["O", 0.5176, 0.5547, 0.7851], ["O", 0.5195, 0.1959, 0.7092], ["O", 0.5233, 0.8147, 0.7848], ["O", 0.6284, 0.5687, 0.6997], ["O", 0.3518, 0.6652, 0.9623], ["O", 0.0102, 0.2842, 0.8382], ["Zr", 0.0267, 0.385, 0.9303], ["O", 0.9906, 0.9854, 0.6574], ["O", 0.0134, 0.1948, 0.7082], ["Zr", 0.8256, 0.5726, 0.8521], ["O", 0.6291, 0.5616, 0.916], ["O", 0.8376, 0.6639, 0.9635], ["O", 0.0211, 0.5164, 0.6545], ["O", 0.4683, 0.6539, 0.7287], ["O", 0.8358, 0.3639, 0.9154], ["Zr", 0.0725, 0.4613, 0.8104], ["Zr", 0.3795, 0.5427, 0.6895], ["Zr", 0.7905, 0.5319, 0.9295], ["O", 0.1723, 0.8344, 0.654], ["O", 0.0286, 0.7423, 0.7738], ["O", 0.6764, 0.0541, 0.902], ["O", 0.7019, 0.0331, 0.7142], ["O", 0.3049, 0.8166, 0.8988], ["O", 0.1581, 0.337, 0.9626], ["O", 0.1602, 1.0, 0.9107], ["O", 0.8368, 0.1905, 0.9617], ["O", 0.749, 0.5112, 0.752], ["Zr", 0.7977, 0.7818, 0.6796], ["O", 0.911, 0.4948, 0.8246], ["O", 0.8439, 0.6672, 0.653], ["Zr", 0.9951, 0.9047, 0.7558], ["O", 0.1116, 0.9993, 0.7961], ["O", 0.475, 0.2442, 0.7936], ["Zr", 0.4891, 0.1733, 0.864], ["O", 0.5295, 0.8119, 0.8486], ["Zr", 0.177, 0.1756, 0.9369], ["Zr", 0.8434, 0.1709, 0.7452], ["O", 0.3381, 0.3419, 0.7031], ["Zr", 0.6395, 0.7592, 0.8104], ["O", 0.6518, 0.3966, 0.8735], ["Zr", 0.0171, 0.1147, 0.8104], ["Zr", 0.3187, 0.6791, 0.87], ["O", 0.3351, 0.9069, 0.7791], ["O", 0.1858, 0.519, 0.7021], ["Zr", 0.5306, 0.0249, 0.6977], ["O", 0.9887, 0.7902, 0.8414], ["O", 0.8415, 0.1924, 0.6541], ["Zr", 0.1743, 0.6994, 0.6845], ["O", 0.8013, 0.9714, 0.8233], ["O", 0.0057, 0.5081, 0.9627], ["O", 0.6659, 0.8325, 0.9629], ["O", 0.6517, 0.6073, 0.8418], ["O", 0.0872, 0.0947, 0.8549], ["O", 0.338, 0.0059, 0.8364], ["O", 0.8249, 0.8111, 0.724], ["Zr", 0.9432, 0.5337, 0.75], ["O", 0.9101, 0.6663, 0.8938], ["Zr", 0.3968, 0.3684, 0.807], ["Zr", 0.1605, 0.3055, 0.8716], ["O", 0.4802, 0.4909, 0.6529], ["Zr", 0.7037, 0.9883, 0.8626], ["Zr", 0.9938, 0.9019, 0.8792], ["O", 0.6713, 0.3467, 0.9616], ["Zr", 0.156, 0.1476, 0.6891], ["O", 0.4766, 0.1349, 0.9085], ["O", 0.326, 0.1555, 0.9627], ["O", 0.9413, 0.3572, 0.7756], ["O", 0.3371, 0.6653, 0.6555], ["O", 0.336, 0.1819, 0.6564], ["O", 0.8805, 0.3541, 0.719], ["Zr", 0.5195, 0.6608, 0.9406], ["O", 0.1269, 0.0076, 0.7206], ["O", 0.4961, 0.0105, 0.9617], ["O", 0.0334, 0.2115, 0.9096], ["O", 0.6658, 0.8209, 0.6554], ["Zr", 0.6681, 0.1703, 0.9345], ["O", 0.3189, 0.3315, 0.9032], ["O", 0.3538, 0.8366, 0.7133], ["Zr", 0.5024, 0.4876, 0.8781], ["O", 0.7826, 0.7753, 0.7795], ["O", 0.507, 0.0022, 0.654], ["O", 0.6661, 0.1215, 0.7694]]}, "structure_after_r2scan": {"lattice_angstrom": [[9.228, 5.328, 0.0], [-9.228, 5.328, 0.0], [0.0, 0.0, 44.38]], "sites_fractional": [["Si", 0.0031, 0.503, 0.617], ["Si", 0.1678, 0.834, 0.6175], ["Si", 0.9991, 0.9999, 0.6163], ["Si", 0.1639, 0.331, 0.6179], ["Si", 0.3351, 0.6657, 0.6186], ["Si", 0.3323, 0.1662, 0.618], ["Si", 0.4956, 0.4969, 0.617], ["Si", 0.6684, 0.8324, 0.6187], ["Si", 0.5009, 0.9998, 0.6175], ["Si", 0.6661, 0.3335, 0.6173], ["Si", 0.8335, 0.6662, 0.6175], ["Si", 0.8324, 0.169, 0.6174], ["C", 0.1697, 0.6684, 0.6035], ["C", 0.3339, 0.0008, 0.6039], ["C", 0.1662, 0.1662, 0.6036], ["C", 0.3303, 0.4984, 0.6036], ["C", 0.5015, 0.8323, 0.6044], ["C", 0.4986, 0.3321, 0.6032], ["C", 0.6654, 0.6648, 0.604], ["C", 0.8324, 0.0006, 0.6038], ["C", 0.6659, 0.1668, 0.6033], ["C", 0.8346, 0.5006, 0.6039], ["C", 0.0001, 0.8333, 0.6034], ["C", 0.0004, 0.3345, 0.6033], ["Si", 0.1676, 0.6669, 0.5609], ["Si", 0.3335, 0.0003, 0.5611], ["Si", 0.1668, 0.1667, 0.5608], ["Si", 0.3323, 0.4997, 0.561], ["Si", 0.5003, 0.8328, 0.5613], ["Si", 0.4994, 0.3327, 0.5608], ["Si", 0.6663, 0.6663, 0.5611], ["Si", 0.8327, 0.9999, 0.561], ["Si", 0.6664, 0.1666, 0.5609], ["Si", 0.8335, 0.5001, 0.561], ["Si", 0.0, 0.8332, 0.5608], ["Si", 0.0003, 0.3337, 0.5608], ["C", 0.1667, 0.5, 0.5467], ["C", 0.3333, 0.8333, 0.5467], ["C", 0.1667, 1.0, 0.5467], ["C", 0.3333, 0.3333, 0.5467], ["C", 0.5, 0.6667, 0.5467], ["C", 0.5, 0.1667, 0.5467], ["C", 0.6667, 0.5, 0.5467], ["C", 0.8333, 0.8333, 0.5467], ["C", 0.6667, 1.0, 0.5467], ["C", 0.8333, 0.3333, 0.5467], ["C", 0.0, 0.6667, 0.5467], ["C", 0.0, 0.1667, 0.5467], ["Si", 0.1667, 0.5, 0.504], ["Si", 0.3333, 0.8333, 0.504], ["Si", 0.1667, 1.0, 0.504], ["Si", 0.3333, 0.3333, 0.504], ["Si", 0.5, 0.6667, 0.504], ["Si", 0.5, 0.1667, 0.504], ["Si", 0.6667, 0.5, 0.504], ["Si", 0.8333, 0.8333, 0.504], ["Si", 0.6667, 1.0, 0.504], ["Si", 0.8333, 0.3333, 0.504], ["Si", 0.0, 0.6667, 0.504], ["Si", 0.0, 0.1667, 0.504], ["C", 0.1667, 0.6667, 0.4898], ["C", 0.3333, 0.0, 0.4898], ["C", 0.1667, 0.1667, 0.4898], ["C", 0.3333, 0.5, 0.4898], ["C", 0.5, 0.8333, 0.4898], ["C", 0.5, 0.3333, 0.4898], ["C", 0.6667, 0.6667, 0.4898], ["C", 0.8333, 0.0, 0.4898], ["C", 0.6667, 0.1667, 0.4898], ["C", 0.8333, 0.5, 0.4898], ["C", 0.0, 0.8333, 0.4898], ["C", 0.0, 0.3333, 0.4898], ["Si", 0.1667, 0.6667, 0.4473], ["Si", 0.3333, 0.0, 0.4473], ["Si", 0.1667, 0.1667, 0.4473], ["Si", 0.3333, 0.5, 0.4473], ["Si", 0.5, 0.8333, 0.4473], ["Si", 0.5, 0.3333, 0.4473], ["Si", 0.6667, 0.6667, 0.4473], ["Si", 0.8333, 0.0, 0.4473], ["Si", 0.6667, 0.1667, 0.4473], ["Si", 0.8333, 0.5, 0.4473], ["Si", 0.0, 0.8333, 0.4473], ["Si", 0.0, 0.3333, 0.4473], ["C", 1.0, 0.5, 0.4332], ["C", 0.1667, 0.8333, 0.4332], ["C", 0.0, 0.0, 0.4332], ["C", 0.1667, 0.3333, 0.4332], ["C", 0.3333, 0.6667, 0.4332], ["C", 0.3333, 0.1667, 0.4332], ["C", 0.5, 0.5, 0.4332], ["C", 0.6667, 0.8333, 0.4332], ["C", 0.5, 1.0, 0.4332], ["C", 0.6667, 0.3333, 0.4332], ["C", 0.8333, 0.6667, 0.4332], ["C", 0.8333, 0.1667, 0.4332], ["Si", 1.0, 0.5, 0.3906], ["Si", 0.1667, 0.8333, 0.3906], ["Si", 0.0, 0.0, 0.3906], ["Si", 0.1667, 0.3333, 0.3906], ["Si", 0.3333, 0.6667, 0.3906], ["Si", 0.3333, 0.1667, 0.3906], ["Si", 0.5, 0.5, 0.3906], ["Si", 0.6667, 0.8333, 0.3906], ["Si", 0.5, 1.0, 0.3906], ["Si", 0.6667, 0.3333, 0.3906], ["Si", 0.8333, 0.6667, 0.3906], ["Si", 0.8333, 0.1667, 0.3906], ["C", 0.1667, 0.6667, 0.3763], ["C", 0.3333, 0.0, 0.3763], ["C", 0.1667, 0.1667, 0.3763], ["C", 0.3333, 0.5, 0.3763], ["C", 0.5, 0.8333, 0.3763], ["C", 0.5, 0.3333, 0.3763], ["C", 0.6667, 0.6667, 0.3763], ["C", 0.8333, 0.0, 0.3763], ["C", 0.6667, 0.1667, 0.3763], ["C", 0.8333, 0.5, 0.3763], ["C", 0.0, 0.8333, 0.3763], ["C", 0.0, 0.3333, 0.3763], ["H", 0.1667, 0.6667, 0.3522], ["H", 0.3333, 0.0, 0.3522], ["H", 0.1667, 0.1667, 0.3522], ["H", 0.3333, 0.5, 0.3522], ["H", 0.5, 0.8333, 0.3522], ["H", 0.5, 0.3333, 0.3522], ["H", 0.6667, 0.6667, 0.3522], ["H", 0.8333, 0.0, 0.3522], ["H", 0.6667, 0.1667, 0.3522], ["H", 0.8333, 0.5, 0.3522], ["H", 0.0, 0.8333, 0.3522], ["H", 0.0, 0.3333, 0.3522], ["Si", 0.0004, 0.5014, 0.9992], ["Si", 0.1664, 0.8316, 0.0001], ["Si", 0.0003, 0.0008, 0.9997], ["Si", 0.1652, 0.3339, 0.0003], ["Si", 0.3355, 0.6656, 0.9992], ["Si", 0.3325, 0.1637, 1.0], ["Si", 0.4972, 0.4967, 0.0021], ["Si", 0.6682, 0.8344, 0.0], ["Si", 0.4974, 0.9987, 0.9997], ["Si", 0.6662, 0.3348, 0.9993], ["Si", 0.8337, 0.6668, 0.0004], ["Si", 0.8341, 0.1689, 0.999], ["C", 0.1677, 0.6656, 0.0134], ["C", 0.3327, 0.9986, 0.0143], ["C", 0.1676, 0.1679, 0.014], ["C", 0.331, 0.4989, 0.0147], ["C", 0.5003, 0.8342, 0.0136], ["C", 0.4994, 0.3304, 0.0141], ["C", 0.6667, 0.6665, 0.0145], ["C", 0.8339, 0.002, 0.0133], ["C", 0.6657, 0.1666, 0.0129], ["C", 0.8334, 0.4996, 0.0138], ["C", 0.0002, 0.8338, 0.0137], ["C", 0.9991, 0.3342, 0.0137], ["Si", 0.1669, 0.6661, 0.0563], ["Si", 0.3333, 0.9997, 0.0567], ["Si", 0.167, 0.1671, 0.0566], ["Si", 0.3323, 0.4997, 0.0569], ["Si", 0.4998, 0.8335, 0.0564], ["Si", 0.4999, 0.3323, 0.0567], ["Si", 0.6669, 0.6669, 0.0568], ["Si", 0.8334, 0.0005, 0.0563], ["Si", 0.6664, 0.1665, 0.0562], ["Si", 0.8333, 0.4996, 0.0565], ["Si", 0.0, 0.8335, 0.0565], ["Si", 0.9997, 0.3335, 0.0565], ["C", 0.1667, 0.5, 0.0708], ["C", 0.3333, 0.8333, 0.0708], ["C", 0.1667, 1.0, 0.0708], ["C", 0.3333, 0.3333, 0.0708], ["C", 0.5, 0.6667, 0.0708], ["C", 0.5, 0.1667, 0.0708], ["C", 0.6667, 0.5, 0.0708], ["C", 0.8333, 0.8333, 0.0708], ["C", 0.6667, 1.0, 0.0708], ["C", 0.8333, 0.3333, 0.0708], ["C", 0.0, 0.6667, 0.0708], ["C", 0.0, 0.1667, 0.0708], ["Si", 0.1667, 0.5, 0.1135], ["Si", 0.3333, 0.8333, 0.1135], ["Si", 0.1667, 1.0, 0.1135], ["Si", 0.3333, 0.3333, 0.1135], ["Si", 0.5, 0.6667, 0.1135], ["Si", 0.5, 0.1667, 0.1135], ["Si", 0.6667, 0.5, 0.1135], ["Si", 0.8333, 0.8333, 0.1135], ["Si", 0.6667, 1.0, 0.1135], ["Si", 0.8333, 0.3333, 0.1135], ["Si", 0.0, 0.6667, 0.1135], ["Si", 0.0, 0.1667, 0.1135], ["C", 0.1667, 0.6667, 0.1277], ["C", 0.3333, 0.0, 0.1277], ["C", 0.1667, 0.1667, 0.1277], ["C", 0.3333, 0.5, 0.1277], ["C", 0.5, 0.8333, 0.1277], ["C", 0.5, 0.3333, 0.1277], ["C", 0.6667, 0.6667, 0.1277], ["C", 0.8333, 0.0, 0.1277], ["C", 0.6667, 0.1667, 0.1277], ["C", 0.8333, 0.5, 0.1277], ["C", 0.0, 0.8333, 0.1277], ["C", 0.0, 0.3333, 0.1277], ["Si", 0.1667, 0.6667, 0.1702], ["Si", 0.3333, 0.0, 0.1702], ["Si", 0.1667, 0.1667, 0.1702], ["Si", 0.3333, 0.5, 0.1702], ["Si", 0.5, 0.8333, 0.1702], ["Si", 0.5, 0.3333, 0.1702], ["Si", 0.6667, 0.6667, 0.1702], ["Si", 0.8333, 0.0, 0.1702], ["Si", 0.6667, 0.1667, 0.1702], ["Si", 0.8333, 0.5, 0.1702], ["Si", 0.0, 0.8333, 0.1702], ["Si", 0.0, 0.3333, 0.1702], ["C", 1.0, 0.5, 0.1843], ["C", 0.1667, 0.8333, 0.1843], ["C", 0.0, 0.0, 0.1843], ["C", 0.1667, 0.3333, 0.1843], ["C", 0.3333, 0.6667, 0.1843], ["C", 0.3333, 0.1667, 0.1843], ["C", 0.5, 0.5, 0.1843], ["C", 0.6667, 0.8333, 0.1843], ["C", 0.5, 1.0, 0.1843], ["C", 0.6667, 0.3333, 0.1843], ["C", 0.8333, 0.6667, 0.1843], ["C", 0.8333, 0.1667, 0.1843], ["Si", 1.0, 0.5, 0.2269], ["Si", 0.1667, 0.8333, 0.2269], ["Si", 0.0, 0.0, 0.2269], ["Si", 0.1667, 0.3333, 0.2269], ["Si", 0.3333, 0.6667, 0.2269], ["Si", 0.3333, 0.1667, 0.2269], ["Si", 0.5, 0.5, 0.2269], ["Si", 0.6667, 0.8333, 0.2269], ["Si", 0.5, 1.0, 0.2269], ["Si", 0.6667, 0.3333, 0.2269], ["Si", 0.8333, 0.6667, 0.2269], ["Si", 0.8333, 0.1667, 0.2269], ["C", 0.1667, 0.6667, 0.2411], ["C", 0.3333, 0.0, 0.2411], ["C", 0.1667, 0.1667, 0.2411], ["C", 0.3333, 0.5, 0.2411], ["C", 0.5, 0.8333, 0.2411], ["C", 0.5, 0.3333, 0.2411], ["C", 0.6667, 0.6667, 0.2411], ["C", 0.8333, 0.0, 0.2411], ["C", 0.6667, 0.1667, 0.2411], ["C", 0.8333, 0.5, 0.2411], ["C", 0.0, 0.8333, 0.2411], ["C", 0.0, 0.3333, 0.2411], ["H", 0.1667, 0.6667, 0.2653], ["H", 0.3333, 0.0, 0.2653], ["H", 0.1667, 0.1667, 0.2653], ["H", 0.3333, 0.5, 0.2653], ["H", 0.5, 0.8333, 0.2653], ["H", 0.5, 0.3333, 0.2653], ["H", 0.6667, 0.6667, 0.2653], ["H", 0.8333, 0.0, 0.2653], ["H", 0.6667, 0.1667, 0.2653], ["H", 0.8333, 0.5, 0.2653], ["H", 0.0, 0.8333, 0.2653], ["H", 0.0, 0.3333, 0.2653], ["O", 0.803, 0.8645, 0.8836], ["Zr", 0.3535, 0.7297, 0.7558], ["Zr", 0.3045, 0.9349, 0.9298], ["O", 0.3243, 0.4741, 0.849], ["Zr", 0.9789, 0.3344, 0.6825], ["Zr", 0.1544, 0.8221, 0.8104], ["O", 0.0107, 0.0144, 0.9632], ["Zr", 0.6312, 0.5956, 0.7465], ["O", 0.1759, 0.8305, 0.9635], ["O", 0.2029, 0.2747, 0.7982], ["O", 0.1683, 0.5828, 0.7727], ["Zr", 0.5132, 0.3256, 0.6831], ["O", 0.6102, 0.0879, 0.842], ["O", 0.4518, 0.6303, 0.898], ["O", 0.3653, 0.2677, 0.8545], ["O", 0.1526, 0.3189, 0.6555], ["O", 0.1401, 0.4688, 0.8922], ["O", 0.1864, 0.6517, 0.8328], ["O", 0.9306, 0.0517, 0.7663], ["O", 0.659, 0.3367, 0.6539], ["Zr", 0.5117, 0.0473, 0.7986], ["O", 0.4881, 0.4912, 0.9657], ["O", 0.017, 0.6421, 0.7133], ["O", 0.5001, 0.5375, 0.7857], ["O", 0.504, 0.1712, 0.7093], ["O", 0.5103, 0.8089, 0.787], ["O", 0.5827, 0.5138, 0.7045], ["O", 0.3539, 0.6623, 0.9624], ["O", 0.0133, 0.2697, 0.8366], ["Zr", 0.0207, 0.3699, 0.9301], ["O", 0.9975, 0.9982, 0.654], ["O", 0.0041, 0.1881, 0.7077], ["Zr", 0.8091, 0.5504, 0.8515], ["O", 0.6282, 0.5477, 0.9163], ["O", 0.8354, 0.6598, 0.9636], ["O", 0.0175, 0.5112, 0.6543], ["O", 0.4538, 0.6393, 0.73], ["O", 0.8299, 0.3498, 0.9148], ["Zr", 0.0582, 0.446, 0.8111], ["Zr", 0.3748, 0.5261, 0.6903], ["Zr", 0.7907, 0.5211, 0.9312], ["O", 0.169, 0.8285, 0.6543], ["O", 0.0142, 0.7235, 0.772], ["O", 0.6807, 0.0319, 0.9045], ["O", 0.6989, 0.0149, 0.7139], ["O", 0.2963, 0.797, 0.8994], ["O", 0.1534, 0.3282, 0.9624], ["O", 0.1563, 0.9868, 0.9107], ["O", 0.8339, 0.1835, 0.9615], ["O", 0.7397, 0.4914, 0.7538], ["Zr", 0.84, 0.8252, 0.6803], ["O", 0.8944, 0.4727, 0.8239], ["O", 0.8401, 0.678, 0.6547], ["Zr", 0.9641, 0.8748, 0.755], ["O", 0.0921, 0.97, 0.7949], ["O", 0.4895, 0.2253, 0.8065], ["Zr", 0.4751, 0.1526, 0.8612], ["O", 0.5201, 0.7872, 0.8494], ["Zr", 0.1689, 0.161, 0.9375], ["Zr", 0.8378, 0.1575, 0.7445], ["O", 0.3177, 0.3192, 0.7035], ["Zr", 0.6242, 0.7396, 0.8109], ["O", 0.635, 0.3732, 0.8717], ["Zr", 0.0089, 0.0919, 0.8103], ["Zr", 0.3066, 0.6572, 0.8707], ["O", 0.3241, 0.8946, 0.7785], ["O", 0.1791, 0.5071, 0.7017], ["Zr", 0.5265, 0.0076, 0.6976], ["O", 0.9759, 0.7663, 0.841], ["O", 0.8381, 0.1853, 0.6539], ["Zr", 0.1714, 0.6904, 0.6842], ["O", 0.7906, 0.9498, 0.8243], ["O", 0.9993, 0.4993, 0.9618], ["O", 0.6652, 0.8281, 0.9631], ["O", 0.6304, 0.5782, 0.8407], ["O", 0.0701, 0.0685, 0.8549], ["O", 0.3177, 0.9728, 0.8373], ["O", 0.7904, 0.7734, 0.7239], ["Zr", 0.9335, 0.5164, 0.7497], ["O", 0.9008, 0.6439, 0.8931], ["Zr", 0.4004, 0.3547, 0.811], ["Zr", 0.1577, 0.282, 0.8711], ["O", 0.4771, 0.4831, 0.6536], ["Zr", 0.6944, 0.9604, 0.8645], ["Zr", 0.9868, 0.8763, 0.8796], ["O", 0.6695, 0.3383, 0.9616], ["Zr", 0.145, 0.1423, 0.6872], ["O", 0.4746, 0.1148, 0.9063], ["O", 0.3237, 0.151, 0.9627], ["O", 0.9377, 0.3405, 0.7748], ["O", 0.3359, 0.6589, 0.6562], ["O", 0.3262, 0.172, 0.6555], ["O", 0.8654, 0.3367, 0.7185], ["Zr", 0.5202, 0.656, 0.941], ["O", 0.0547, 0.9585, 0.7121], ["O", 0.4928, 0.0052, 0.9616], ["O", 0.0279, 0.1962, 0.9091], ["O", 0.6848, 0.8303, 0.656], ["Zr", 0.6636, 0.1572, 0.9335], ["O", 0.3116, 0.3239, 0.9058], ["O", 0.3469, 0.8246, 0.7138], ["Zr", 0.4915, 0.4679, 0.8805], ["O", 0.7679, 0.7563, 0.7796], ["O", 0.5023, 0.9972, 0.6541], ["O", 0.6569, 0.108, 0.7682]]}, "definitions": "The barrier for holes is the channel's valence edge less the insulator's, and that for electrons is the insulator's conduction edge less the channel's. By our own rule, the glass's valence edge passes over one filled level for every 20 anions, which in oxides usually puts it 0.2 to 0.7 eV under the highest, and with nitrogen can put it further. Its conduction edge passes over up to as many empty levels that are spread over fewer than ten atoms.", "run_times": ["r²SCAN and HSE06 on the channel's crystal (8 atoms): 8 s on 16 vCPUs (Intel Xeon).", "melt, quench and vibrations of the glass with PET-MAD, 6 runs (99 atoms): 888 to 1,535 s each on 4 vCPUs (AMD EPYC, Intel Xeon).", "r²SCAN relaxation of the glass in the DFT code, 6 runs (99 atoms): 70 to 394 s each on 16 vCPUs (AMD EPYC, Intel Xeon).", "levels of the glass in the DFT code, once with HSE06 and twice with dielectric-dependent PBE0, 6 runs (99 atoms): 195 to 486 s each on 16 vCPUs (AMD EPYC, Intel Xeon).", "melt and quench of the insulator on the channel with PET-MAD, 10 runs (273 atoms): 609 to 1,631 s each on 16 vCPUs (AMD EPYC, Intel Xeon).", "r²SCAN relaxation of the stack in the DFT code, 10 runs (369 atoms): 152 to 483 s each on 16 vCPUs (AMD EPYC, Intel Xeon)."]}